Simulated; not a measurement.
{"formula": "TlAg2CaF8", "space_group": "P2/m", "property": "magnetic ground state among collinear orders", "method": {"name": "r²SCAN", "program": "dft", "known_error": "On oxides and halides that come out as metals without a U in our tests, it told rightly whether a magnet has a net moment or is an antiferromagnet in 25 of 44, and gave moments to 32 of 38 that have no magnetic order. Its competing phases and elements may have used any of our builds. Put on one zero, their energies agreed within 0.13 meV per atom in nine of ten, but about one magnetic run in fifty ended in another state."}, "notes": ["The moments are spins alone, and a site's is that within a sphere whose radius is about 0.4 of its atom's shortest bond.", "A label such as F3 counts that element's sites, in the structure's order.", "The values with spin–orbit coupling rest on a further run, with no atom moved and the spins started along c. All the others leave it out.", "Without a U, r²SCAN can turn an insulating oxide or halide with moments into a metal.", "r²SCAN can give a metal moments that are too large, or that the real one lacks, and can choose the wrong order."], "caution": "Some of these results are doubtful; see the notes after them.", "structure": {"cell": {"a": 5.511, "b": 3.977, "c": 7.523, "beta": 93.24}, "sites": [["Tl", "1a", 0, 0, 0], ["Ag", "2n", 0.4994, 0.5, 0.2533], ["Ca", "1c", 0, 0, 0.5], ["F", "2m", 0.2313, 0, 0.25], ["F", "2m", 0.2367, 0, 0.7734], ["F", "2n", 0.2357, 0.5, 0.014], ["F", "2n", 0.2442, 0.5, 0.5122]], "relaxed_in": "r²SCAN", "starting_structure": "a calculated one from the Alexandria database"}, "values": {"magnetic_order": "ferromagnetic", "kind_of_order_is_decided_in_this_method": false, "net_moment_μB_per_formula_unit": 1.0, "magnetisation_T": 0.071, "site_moments_μB": {"Ag": 0.33, "F3": 0.05, "F4": 0.08}, "spin_polarisation_at_fermi_level_percent": -100, "whole_band_gap_of_the_insulating_spin_eV": 1.79, "with_spin_orbit": {"sizes_of_spin_moments_μB": {"Ag": 0.32}, "net_spin_moment_μB_per_formula_unit": 0.96}, "without_it_on_the_same_k_points": {"sizes_of_spin_moments_μB": {"Ag": 0.33}, "net_spin_moment_μB_per_formula_unit": 1.0}, "list_of_orders": [{"order": "parallel spins", "energy_meV_per_magnetic_atom": 0}, {"order": "spins opposed in none of the Ag–Ag pairs at 3.71 Å, none at 3.81 Å, none at 3.98 Å and half at 5.51 Å", "energy_meV_per_magnetic_atom": 0.9}, {"order": "spins opposed in none of the Ag–Ag pairs at 3.71 Å, none at 3.81 Å, all at 3.98 Å and half at 5.51 Å", "energy_meV_per_magnetic_atom": 1.3}, {"order": "spins opposed in none of the Ag–Ag pairs at 3.71 Å, none at 3.81 Å, all at 3.98 Å and all at 5.51 Å", "energy_meV_per_magnetic_atom": 1.6}, {"order": "spins opposed in all of the Ag–Ag pairs at 3.71 Å, none at 3.81 Å, none at 3.98 Å and none at 5.51 Å", "energy_meV_per_magnetic_atom": 19.2}]}, "ground_state": {"method": "r²SCAN", "program": "dft", "energy_above_hull_meV_per_atom": 29}, "notes_on_the_results": {"notes": ["By their coarse meshes of k-points, the list's energies can be several meV off.", "The polarisation is averaged over about 0.1 eV, and is negative since it favours the minority spin.", "The magnetic order is undecided, since the lowest states are too close to rank with confidence. One of them has opposed spins and no net moment, and the values are for another.", "This is the lowest state found from 17 collinear starts. The list's distances and energies, per Ag, are from rougher runs with fewer k-points, on the structure relaxed from parallel spins. With the full k-points, and relaxed only where that promised a gain, the best other state lies 0.9 meV per Ag higher. The list leaves out further states, from +4.5 up.", "The ground state's Fermi level lies about 0.2 eV above a gap of about 0.3 eV, with 1 electron between them for every 12 atoms, and about 0.2 eV below a gap of about 1.0 eV, with 1 hole between them for every 12 atoms. It is a half-metal, with its gap in the majority spin."]}}